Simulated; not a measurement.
{"formula": "SrHfV2O8", "space_group": "C2/m", "property": "surface energy and band edges", "of": {"face": "(0 0 1)", "termination": "half a plane of Sr, with O at 0.53 Å beneath it as cut"}, "method": {"name": "r²SCAN on a slab, with HSE06 for the band edges that are marked so", "program": "dft", "known_error": "In our tests on ten faces, ionisation energies were on average 0.4 eV off in HSE06 and 0.8 in r²SCAN, and up to 1.1 and 1.7 too low (MgO), and seven faces' affinities 0.3 and 0.4 eV off on average, and up to 0.9 and 1.2; the surface energy is untested."}, "notes": ["The cut leaves half of one plane on each side, and a face that ends in a whole plane can have very different values.", "The cut breaks 12.0 Sr–O (2.57 to 2.58 Å) bonds per nm², for the two new faces together.", "The slab is bare and stoichiometric. A learned potential (PET-OMat) chose its cut and starting positions, from which r²SCAN relaxed it, with its middle held. A reconstruction may have been missed.", "The values leave out spin–orbit coupling.", "The remaining notes are on the crystal's structure and ground state.", "In our tests on thirteen oxides of pentavalent V, the gap in r²SCAN was from 13% narrower than the measured one to 30% wider, and more often wider."], "values": {"surface_energy_J_per_m2": 0.65, "ionisation_energy_eV": 5.72, "electron_affinity_eV": 2.25, "ionisation_energy_hse06_eV": 6.46, "electron_affinity_hse06_eV": 1.84, "gap_at_face_eV": 3.47, "tensile_surface_stress_averaged_over_directions_N_per_m": -0.3, "outer_atoms_move_out_from_slab_middle_A": {"Sr": -0.34}}, "structure": {"cell": {"a": 8.736, "b": 5.731, "c": 7.344, "beta": 91.18}, "sites": [["Sr", "2a", 0, 0, 0], ["Hf", "2c", 0, 0, 0.5], ["V", "4i", 0.366, 0, 0.7265], ["O", "4i", 0.2307, 0, 0.5578], ["O", "4i", 0.2875, 0, 0.9281], ["O", "8j", 0.025, 0.2449, 0.293]], "relaxed_in": "r²SCAN", "starting_structure": "a calculated one, made by putting other elements into a structure from the Materials Project or the Crystallography Open Database and relaxing it with the learned potential PET-OMat", "slab": {"atoms": 72, "thickness_A": 22.0, "surface_cell": {"a": 5.22, "b": 9.64, "gamma": 83.7}}}, "ground_state": {"method": "r²SCAN", "program": "dft", "energy_above_hull_meV_per_atom": 1, "magnetic_order": "none"}, "run_times": {"this_property": ["The learned potential PET-OMat, first guess at the structure, which DFT may not use (12 atoms): 13 s on 4 vCPUs (AMD EPYC).", "The learned potential PET-OMat, screening and relaxations of candidate slabs, 3 runs (at most 128 atoms): from 1.9 min (1 face) to 7.2 min (12 faces) on 16 vCPUs (Intel Xeon), summing to 11 min.", "r²SCAN relaxation in a fixed cell, 6 runs (cell with vacuum): from 31 s (48 atoms, 6 k-points, 7 steps) to 90 s (72 atoms, 8 k-points, 7 steps) on 16 vCPUs, summing to 5.5 min.", "r²SCAN single point, 9 runs: from 16 s (24 atoms, 48 k-points) to 65 s (72 atoms, 8 k-points, cell with vacuum) on 16 vCPUs, summing to 4.9 min.", "r²SCAN single point, 3 runs: from 7 s (12 atoms, 72 k-points) to 46 s (48 atoms, 3 k-points, cell with vacuum) on 4 vCPUs, summing to 60 s.", "r²SCAN single point with band energies, 3 runs (72 atoms, cell with vacuum): from 1.8 min (12 k-points, bands at 22 k-points) to 2.5 min (8 k-points, bands at 22 k-points) on 16 vCPUs (Intel Xeon), summing to 6.3 min.", "r²SCAN single point with band energies, 2 runs (12 atoms, bands at 1 k-point): 12 s (36 k-points) and 13 s (48 k-points) on 4 vCPUs (Intel Xeon).", "HSE06 single point with band energies (12 atoms, 36 k-points, bands at 3 k-points): 18 s on 16 vCPUs (Intel Xeon).", "HSE06 single point, 3 runs (48 atoms, cell with vacuum): from 75 s to 4.1 min (both of those: 6 k-points) on 16 vCPUs, summing to 7.8 min.", "Together these used 9.7 vCPU-hours.", "These runs were for 3 cuts of its faces together."]}}